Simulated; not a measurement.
{"formula": "Fr2PuO2Br4", "space_group": "P2_1/c", "property": "Bader charges", "method": {"name": "r²SCAN+U (U = 1 eV on Pu), with Bader's analysis of the density", "program": "our DFT code", "known_error": "In our tests on over 100 crystals, our DFT code's and VASP's mean charges of an element differed by 0.01 e in the median, and by about 0.3 e at most, in perchlorates, where our DFT code's match a calculation with all the electrons."}, "notes": ["A Bader charge is not an oxidation state: in a salt it's usually smaller, and in an alloy it also counts how the atoms share the space.", "Our own script averages the atoms' charges, and gives any maximum of the density on a bond between two like atoms of a non-metal or metalloid to those atoms.", "The values leave out spin–orbit coupling.", "The remaining notes are on the crystal's structure and ground state.", "Nearly all the compounds of Fr from which the hull is built are copies of like elements' compounds, so a missing competing phase is likelier than usual.", "r²SCAN+U can choose the wrong magnetic order, or give one to a crystal that really has none."], "caution": "The crystal's structure or ground state is in some doubt; see the notes after the results.", "values": {"mean_charges_e": {"Fr": 0.89, "Pu": 2.5, "O": -0.8, "Br": -0.67}, "mean_basin_volumes_Å3": {"Fr": 44.2, "Pu": 16.5, "O": 18.0, "Br": 42.8}}, "structure": {"cell": {"a": 6.521, "b": 9.986, "c": 10.248, "beta": 105.07}, "sites": [["Fr", "4e", 0.3176, 0.1139, 0.6577], ["Pu", "2a", 0, 0, 0], ["O", "4e", 0.1968, 0.0993, 0.9631], ["Br", "4e", 0.1596, 0.0603, 0.278], ["Br", "4e", 0.2581, 0.7316, 0.5275]], "relaxed_in": "r²SCAN+U (U = 1 eV on Pu)", "starting_structure": "a guess, made by putting other elements into another crystal's structure, with its cell estimated from like compounds, by learned potentials and a fit to DFT's volumes"}, "ground_state": {"method": "r²SCAN+U", "program": "our DFT code", "energy_above_hull_meV_per_atom": 89, "magnetic_order": "ferromagnetic", "kind_of_order_is_decided_in_this_method": false}, "notes_on_the_results": {"notes": ["The basins leave out 3% of the cell, where the density is under 0.001 electrons per bohr³.", "The remaining notes are on the crystal's structure and ground state.", "The ground state's moments on plutonium are the spins alone, without the orbital moments that spin–orbit coupling brings. The real moments on plutonium, and their order, may be quite different, or they may vanish.", "The magnetic order is undecided, since the lowest states are too close to rank with confidence."]}, "run_times": {"this_property": ["Our DFT code, r²SCAN+U single point with Bader charges (18 atoms, 60 k-points, spin-polarised): 73 s on 16 vCPUs (Intel Xeon)."]}}